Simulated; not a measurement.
{"formula": "Pd5InSe", "space_group": "P4/mmm", "property": "orbital make-up of the electronic states", "method": {"name": "r²SCAN, with Löwdin's projections of the states", "program": "our DFT code", "known_error": "In our tests on 61 crystals, our DFT code and VASP agreed within 0.05 eV on a centre and 1 point on a share nine times in ten, but another choice of orbitals often changes a share by 10 to 60% of itself, and typically moves a centre by 0.1 eV, or by 0.3 for an early metal's d and 0.7 for a metal's p."}, "notes": ["Our DFT code projects the states on free atoms' orbitals, made orthogonal by Löwdin's method, and our own script averages over energy, so counts and shares are approximate.", "A shell's centre is the mean energy of the middle 80% of its filled states, over all its element's atoms, and its marks are the means around their 10% and 90% points. Its count includes its share of the bonds, so a formally empty shell has one too.", "Energies are from the Fermi level, and states are counted down to −12 eV, or −17 for In 5s, In 5p and Se 4p. A shell may have gaps between its marks, so its centre is a mean and needn't be a level. Weight in a distant band can pull a mark far out, and the centre too.", "Densities of states are of both spins, and are converged to about 5%, except beside narrow peaks and in dips. Those at the Fermi level are averaged over about 0.1 eV, so beside a steep edge they take in its tail.", "The rest of the states lies in shells that aren't named, such as most elements' outer s, or in no orbital, as between the atoms. Most metals' empty p shells aren't projected on, so their neighbours' counts and shares take in part of that weight.", "These states are calculated without spin–orbit coupling, which would split In 5p and Se 4p."], "values": {"filled_shells": {"Pd 4d": {"electrons_per_atom": 9.3, "centre_eV": -3.03, "lower_mark_eV": -5.0, "upper_mark_eV": -1.4}, "In 5s": {"electrons_per_atom": 1.1, "centre_eV": -6.4, "lower_mark_eV": -8.1, "upper_mark_eV": -1.3}, "In 5p": {"electrons_per_atom": 1.9, "centre_eV": -3.98, "lower_mark_eV": -6.0, "upper_mark_eV": -1.5}, "Se 4p": {"electrons_per_atom": 4.3, "centre_eV": -5.59, "lower_mark_eV": -7.1, "upper_mark_eV": -1.2}}, "states_at_the_fermi_level_per_eV_per_atom": 0.46, "mean_states_per_eV_per_atom_in_ranges_from_the_fermi_level": {"−1.5 to 0 eV": 0.61, "−0.3 to 0 eV": 0.31, "0 to 0.3 eV": 0.53, "0 to 1.5 eV": 0.41}, "shares_at_the_fermi_level_percent": {"Pd 4d": 59, "Se 4p": 18, "In 5p": 8, "In 5s": 1, "the rest": 13}, "states_at_the_fermi_level_per_eV_per_atom_of_its_element": {"Pd 4d": 0.38, "In 5s": 0.044, "In 5p": 0.26, "Se 4p": 0.58}}, "structure": {"cell": {"a": 4.048, "c": 7.065}, "sites": [["Pd", "1a", 0, 0, 0], ["Pd", "4i", 0, 0.5, 0.2788], ["In", "1c", 0.5, 0.5, 0], ["Se", "1b", 0, 0, 0.5]], "relaxed_in": "r²SCAN", "starting_structure": "a calculated one from the Materials Project"}, "ground_state": {"method": "r²SCAN", "program": "our DFT code", "energy_above_hull_meV_per_atom": 1, "magnetic_order": "none"}, "notes_on_the_results": {"notes": ["Within 1.5 eV of the Fermi level the density of states, per eV and atom and averaged over about 0.1 eV, is highest (1.38) at −1.35 eV. Within 1.5 eV of the Fermi level it is lowest (0.17) at −0.60 eV."]}, "run_times": {"this_property": ["Our DFT code, r²SCAN single point with density of states (7 atoms, 405 k-points, 2,560-point k-mesh for the density of states): 54 s on 4 vCPUs (Intel Xeon)."]}}